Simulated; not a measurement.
{"step": "Si–H + H in a bond of the channel → bare Si + H₂, in a cell of charge −1", "site": "a dangling bond on Si, backed by three Si", "place": "1.0 Å into the Si from interface 2, Si(001) under Si₂N₂O", "stack": "Si₂N₂O on Si(001)", "series": ["H that takes the H off one passivated site (at H120, a dangling bond on Si, backed by three Si) in a stack of Si₂N₂O on Si(001), by that H", "the step X–H + H in a bond of the channel → bare X + H₂, in a cell of charge −1 (X is the site's own atom), at the dangling bonds in a stack of Si₂N₂O on Si(001)"], "model": "The clean cell has 244 atoms and is 11.5 × 11.5 Å in the plane. It repeats 18 Å of Si and 10 Å of amorphous Si₂N₂O, with no vacuum. In the plane the Si has r²SCAN's lattice constant (a = 5.444 Å). The film is one small, fully bonded network of about 2.9 g/cm³, which stands in for the glass. The channel's atoms with one, two and three bonds to O or N number 2, 6 and 1 at interface 1, and 2, 6 and 1 at interface 2. The cell is one of 48 networks that were annealed by switching bonds under a model of springs, with eight H atoms on chosen sorts of site. The learned potential PET-MAD relaxed the lowest, and r²SCAN chose among eight for a low energy, a clean gap, a small field in the channel and a usual density. The first choice broke bonds as it aged, and this is a later one. The cell was aged until 47 anneals and pushes with PET-MAD proposed nothing that r²SCAN put 0.01 eV lower. r²SCAN then relaxed its atoms and its period. A real interface has many local structures, and this is only one.", "method": "Plane-wave PAW DFT in our DFT code, with waves that fade out about a cutoff of 510 eV and end at 561, the one k-point (¼, ¼, ¼) and 0.01 eV of Gaussian smearing. A model of springs sketched routes for this step, with its possible partners and the sides from which they meet. A learned potential followed those, and proposed 4 routes. The meta-GGA r²SCAN took a single point at each one's top, and relaxed the ends of each, with all atoms free in a fixed lattice. It ran a climbing-image nudged elastic band of five inner images on 4 of them, and the one with about the lowest top is given, with a preference for the named bonds and for low ends. The screened hybrid HSE06 then relaxed that route's ends and band again. The values in the double range-separated hybrid HISS are single points on HSE06's structures. A charge's periodic images are removed by this study's own solution of Komsa and Pasquarello's model for layered dielectrics. A band edge is the bulk's in the same functional, lined up by the potential in its layer. Every functional's start, top and end were solved with a search for lower electronic states. This is one step at one site of one model, and another mechanism can be lower. The energies have no vibrations, tunnelling or temperature.", "known_errors": "Against 10 measured activation energies of H₂'s reaction with dangling bonds and of the H's loss, with zero-point terms, HSE06 was 0.35 eV off on average (16% of their size). That missed our marks, but beat predicting no change between like cases. The others' mean misses were: HISS 0.36 eV (17%), r²SCAN 0.39 eV (18%). At the Si and Ge of a channel, its barriers counted from H₂ in the gas were on average 0.33 eV too low (21%), and its energies to free an H atom 0.48 eV too high (18%). Some of the measured barriers count from H₂ dissolved in the oxide, which could move that first error by 0.1 eV (6%) either way. Those are all in Si, SiGe, SiC or SiO₂, and no other material's, passivant's or step's energy was checked. In 162 cases drawn at random, a wider search from another seed found a top over 0.1 eV lower in r²SCAN for 11, by up to 1.05 eV (65% of its barrier). In 124 cases, VASP's r²SCAN barrier on the same structures differed by 0.01 eV on average (0.9%). A site alone was relaxed once from the clean stack's structure, with no search for lower forms. ", "notes": ["In HSE06 and r²SCAN H246 starts on Si7 alone, and not midway in a bond.", "In r²SCAN another route's end, with the products placed otherwise, lies 0.56 eV under this one's, so the barrier from there is that much higher."], "conventions": "The reaction energy is the end's less the start's. Each is this route's own local minimum, with the reactants or the products side by side, and their lowest form can lie well under it. Atoms keep their numbers in the clean stack, but for added ones and the site's own H, which follow those, and z runs across the layers. Each near atom is given in one periodic image, so a bond may cross the cell's edge. An IAO charge is an atom's charge in our DFT code's intrinsic atomic orbitals. This thin cell's gap is wider than the bulk's, so it can hold a carrier on atoms that it would leave in a thick layer.", "bonds_in_HSE06": {"broken": ["Si7–H246", "Si8–H245"], "formed": ["H245–H246"]}, "barrier_eV": {"HSE06": 2.01, "HISS": 2.2, "r²SCAN": 1.95}, "reverse_barrier_eV": {"HSE06": 0.8, "HISS": 0.93, "r²SCAN": 0.74}, "reaction_energy_eV": {"HSE06": 1.21, "HISS": 1.27, "r²SCAN": 1.21}, "eV over the neutral dangling bond alone, H₂ in the gas and an electron at the conduction edge of Si": {"start": {"HSE06": -0.53, "HISS": -0.58, "r²SCAN": -0.44}, "top": {"HSE06": 1.48, "HISS": 1.62, "r²SCAN": 1.51}, "end": {"HSE06": 0.68, "HISS": 0.69, "r²SCAN": 0.77}}, "agreement_of_the_functionals": {"spread_of_the_barrier": "0.25 eV, or 12% of HSE06's barrier", "all_give_the_reaction_energy_one_sign": true}, "paths": {"HSE06": {"distance_along_it_angstrom": [0.0, 1.23, 2.28, 3.42, 4.69, 5.9, 6.54], "uncorrected_energy_eV": [0.0, 0.4, 0.93, 2.02, 1.69, 1.3, 1.22], "lengths_angstrom": {"Si7–H246": [1.58, 1.54, 1.51, 1.76, 2.3, 2.61, 2.77], "Si8–H245": [1.48, 1.48, 1.47, 1.82, 2.39, 3.01, 3.4], "Si17–H246": [2.69, 2.41, 2.36, 2.41, 2.61, 2.93, 3.13], "H245–H246": [4.83, 3.57, 2.31, 0.91, 0.75, 0.74, 0.74]}}, "r²SCAN": {"distance_along_it_angstrom": [0.0, 1.28, 2.29, 3.49, 4.47, 5.66, 6.58], "uncorrected_energy_eV": [0.0, 0.42, 0.92, 1.96, 1.79, 1.38, 1.22], "lengths_angstrom": {"Si7–H246": [1.57, 1.54, 1.51, 1.79, 2.22, 2.54, 2.81], "Si8–H245": [1.48, 1.48, 1.47, 1.85, 2.29, 2.85, 3.41], "Si17–H246": [2.7, 2.41, 2.36, 2.42, 2.57, 2.85, 3.16], "H245–H246": [4.83, 3.52, 2.3, 0.88, 0.75, 0.74, 0.74]}}}, "hydrogen's_vibrations_in_r²SCAN": {"moving_atoms_with_all_others_held": ["H245", "H246"], "harmonic_modes_per_cm": {"start": [589, 673, 680, 979, 1624, 2232], "top": [378, 634, 972, 1044, 1266, 2144], "end": [290, 425, 442, 545, 803, 4352]}, "note": "The top's unstable mode needs atoms that are held here, so it isn't among these, and the top's zero-point term keeps a mode too many.", "zero_point_energy_to_add_eV": {"barrier": {"H": -0.021, "D": -0.015}, "reverse_barrier": {"H": -0.026, "D": -0.018}, "reaction_energy": {"H": 0.005, "D": 0.004}}}, "rates": {"about": "Estimates as (kT/h) exp(−barrier/kT), with any zero-point term above, and with no entropy or tunnelling. They are for atoms that already lie as at that end, so the supply of a reactant isn't in them. A barrier under 0.15 eV has none, nor has a path with no top between its ends, or an end that is held or that lies over a dip. The isotope ratio is from the harmonic partition functions of the modes above. An error of 0.1 eV is a factor of 18 at 125 °C, and of 6 at 400 °C.", "forward at 125 °C": {"log10_per_second": {"HSE06": -12.3, "HISS": -14.7, "r²SCAN": -11.5}, "spread_in_decades": 3.2, "rate_over_that_with_D_for_every_moving_H": 1.2}, "forward at 400 °C": {"log10_per_second": {"HSE06": -1.7, "HISS": -3.2, "r²SCAN": -1.3}, "spread_in_decades": 1.9, "rate_over_that_with_D_for_every_moving_H": 1.1}, "reverse at 125 °C": {"log10_per_second": {"HSE06": 3.1, "HISS": 1.5, "r²SCAN": 3.9}, "spread_in_decades": 2.4, "rate_over_that_with_D_for_every_moving_H": 1.7}, "reverse at 400 °C": {"log10_per_second": {"HSE06": 7.4, "HISS": 6.4, "r²SCAN": 7.8}, "spread_in_decades": 1.4, "rate_over_that_with_D_for_every_moving_H": 1.5}}, "electrons_in_HSE06": {"gap of Si, eV": 1.13, "start": {"iao_charges": {"H245": -0.09, "H246": -0.23, "Si8": 0.1, "Si7": 0.73, "Si17": -0.06}}, "top": {"iao_charges": {"H245": 0.03, "H246": -0.11, "Si8": -0.2, "Si7": 0.81, "Si17": -0.07}, "localised orbitals over the valence edge of Si": [{"eV": 0.49, "spin": "both", "filling": 1.0, "largest_shares": {"Si8": 0.22, "Si17": 0.12, "H246": 0.09, "H245": 0.07}}]}, "end": {"iao_charges": {"H245": 0.0, "H246": 0.02, "Si8": -0.3, "Si7": 0.83, "Si17": -0.05}, "localised orbitals over the valence edge of Si": [{"eV": 0.59, "spin": "both", "filling": 1.0, "largest_shares": {"Si8": 0.41, "Si2": 0.07}}]}}, "ends_in_HSE06": {"start": [{"atom": "H245", "bonds_angstrom": {"Si8": 1.477}}, {"atom": "H246", "bonds_angstrom": {"Si7": 1.582}}, {"atom": "Si8", "bonds_angstrom": {"H245": 1.477, "Si16": 2.36, "Si17": 2.364, "Si2": 2.429}, "bond_angles_degrees": [103.3, 108.9, 109.9, 109.9, 110.4, 114.3]}, {"atom": "Si7", "bonds_angstrom": {"H246": 1.582, "N124": 1.812, "N130": 1.907, "Si17": 2.387, "Si18": 2.398}}, {"atom": "Si17", "bonds_angstrom": {"Si8": 2.364, "Si20": 2.366, "Si7": 2.387, "Si26": 2.401}, "bond_angles_degrees": [92.9, 97.5, 106.6, 118.2, 120.6, 122.4]}], "end": [{"atom": "H245", "bonds_angstrom": {"H246": 0.743}}, {"atom": "H246", "bonds_angstrom": {"H245": 0.743}}, {"atom": "Si8", "bonds_angstrom": {"Si16": 2.384, "Si17": 2.399, "Si2": 2.434}, "bond_angles_degrees": [99.7, 102.8, 104.0]}, {"atom": "Si7", "bonds_angstrom": {"N130": 1.745, "N124": 1.811, "Si18": 2.401, "Si17": 2.42}, "bond_angles_degrees": [86.5, 107.7, 108.6, 111.2, 112.2, 128.0]}, {"atom": "Si17", "bonds_angstrom": {"Si20": 2.369, "Si8": 2.399, "Si7": 2.42, "Si26": 2.421}, "bond_angles_degrees": [100.7, 103.1, 105.3, 110.4, 110.9, 125.9]}]}, "near_atoms_in_HSE06_angstrom": {"start": {"H246": [-1.2, -1.6, 1.32], "H245": [1.11, 2.23, -0.49], "Si7": [0.22, -1.75, 0.65], "O244": [0.0, 0.77, -1.94], "N124": [-0.6, -2.05, -0.94], "Si17": [0.72, 0.15, 2.0], "O240": [-1.63, 1.8, -0.03], "Si8": [1.51, 2.1, 0.92], "N130": [1.77, -1.89, -0.45], "Si208": [-1.22, 1.77, -1.58], "Si217": [0.83, -2.48, -1.73], "Si203": [-2.09, -2.33, -1.64], "Si26": [-1.28, 0.13, 3.32], "O238": [-3.18, -1.75, -0.64], "O234": [-2.48, 1.15, -2.4], "Si3": [-3.08, 1.93, 0.75], "Si194": [3.34, -1.55, -0.88], "Si14": [-3.33, 0.0, 2.06], "O226": [-0.86, 3.25, -2.1], "O241": [-2.46, -1.49, -3.01], "Si18": [0.59, -3.6, 2.12], "Si2": [3.94, 2.05, 0.8], "Si6": [-3.87, -2.0, 0.8], "Si16": [0.79, 3.99, 2.14], "Si20": [2.54, 0.11, 3.51], "N132": [0.87, -4.19, -1.86], "Si181": [0.28, 4.11, -2.9], "O242": [1.47, 4.56, -1.88], "Si27": [-1.31, -3.71, 3.47], "Si15": [-3.14, -3.87, 2.0]}, "top, those over 0.1 Å from the start": {"H246": [0.0, 0.0, 0.0], "H245": [0.5, 0.75, -0.06], "Si7": [0.47, -1.59, 0.59], "O244": [-0.03, 0.9, -2.11], "N124": [-0.59, -2.1, -0.84], "Si17": [0.83, 0.13, 2.26], "Si8": [1.46, 1.95, 0.91], "Si208": [-1.27, 1.84, -1.64], "O226": [-0.92, 3.34, -2.11], "Si16": [0.77, 3.9, 2.07], "Si20": [2.64, 0.09, 3.68]}, "end, those over 0.1 Å from the start": {"H246": [-1.82, -0.42, 0.21], "H245": [-1.26, -0.05, 0.52], "Si7": [0.54, -1.79, 0.63], "N124": [-0.53, -2.11, -0.8], "O240": [-1.69, 2.05, -0.02], "Si8": [1.38, 2.08, 0.62], "N130": [1.88, -1.95, -0.48], "Si203": [-2.03, -2.35, -1.57], "Si3": [-3.14, 2.03, 0.77], "O241": [-2.37, -1.45, -2.9], "Si2": [3.81, 2.05, 0.78], "Si16": [0.78, 3.88, 2.07]}}, "other_routes_in_r²SCAN": ["Its top lies 0.09 eV under the given one's, and in it N152–Si209 also forms.", "Its top lies 0.09 eV under the given one's.", "Its top lies 0.00 eV over the given one's."], "run_times": ["r²SCAN relaxation in our DFT code (244 atoms): 43 s on 16 vCPUs (AMD EPYC).", "r²SCAN single point with a search for lower states in our DFT code, 5 runs (243 to 245 atoms): 87 to 280 s each on 16 vCPUs (AMD EPYC, Intel Xeon).", "sketches of the reaction's routes from a model of springs: 4 s on 2 vCPUs (AMD EPYC).", "searches for saddles and their ends with a learned potential, and not DFT (245 atoms): 148 s on one shared H100.", "r²SCAN single point in our DFT code, 4 runs (245 atoms): 42 to 141 s each on 16 vCPUs (AMD EPYC, Intel Xeon).", "r²SCAN relaxation of a reaction's end in our DFT code, 9 runs (243 to 245 atoms): 74 to 595 s each on 16 vCPUs (AMD EPYC, Intel Xeon).", "r²SCAN elastic band in our DFT code, 4 runs (245 atoms): 749 to 1,683 s each on 16 vCPUs (AMD EPYC, Intel Xeon).", "HSE06 relaxation in our DFT code (244 atoms): 251 s on 16 vCPUs (AMD EPYC).", "HSE06 single point with a search for lower states in our DFT code (244 atoms): 364 s on 32 vCPUs (AMD EPYC).", "HSE06 relaxation of a reaction's end in our DFT code (245 atoms): 277 s on 16 vCPUs (AMD EPYC).", "HSE06 relaxation of a reaction's end in our DFT code (245 atoms): 15 s on one H100.", "HSE06 elastic band in our DFT code (245 atoms): 95 s on one H100.", "HSE06 single point with a search for lower states in our DFT code, 3 runs (245 atoms): 33 to 39 s each on one H100.", "HSE06 relaxation of a reaction's end in our DFT code (243 atoms): 20 s on one H200.", "HSE06 single point with a search for lower states in our DFT code (243 atoms): 26 s on one H200.", "HISS single point with a search for lower states in our DFT code, 3 runs (245 atoms): 46 to 59 s each on one H100.", "HISS single point with a search for lower states in our DFT code (244 atoms): 365 s on 32 vCPUs (AMD EPYC).", "HISS single point with a search for lower states in our DFT code (243 atoms): 43 s on one H200.", "r²SCAN displacements of hydrogen in our DFT code, 3 runs (245 atoms): 422 to 556 s each on 16 vCPUs (AMD EPYC, Intel Xeon)."]}